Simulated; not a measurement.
{"formula": "La3In5O12", "space_group": "Ia-3d", "property": "effective masses", "method": {"name": "r²SCAN without spin–orbit coupling or phonons, as the bare bands' conductivity masses, averaged over each edge's carriers at 300 K", "program": "The DFT code and BoltzTraP2 26.3.1", "known_error": "We have no test on bands as narrow as its holes', whose masses depend strongly on the functional, and whose real carriers often hop as small polarons, while in our tests the electrons' masses of 12 semiconductors were 8% off HSE06's."}, "notes": ["The distance to the next band is the least at one k-point, among the states within 0.1 eV of the edge.", "Spin–orbit coupling on its heavy atoms can change the masses markedly.", "The remaining notes are on the crystal's structure and ground state.", "The gap in r²SCAN is typically 20 to 30% too narrow, by our tests."], "values": {"electron_mass_mₑ": 0.34, "electron_density_of_states_mass_mₑ": 0.33, "effective_density_of_conduction_states_at_300_K_per_cm3": 4.8e+18, "conduction_bottom_at": "Γ", "distance_to_the_next_conduction_band_eV": 1.83, "hole_mass_mₑ": 7.8, "hole_density_of_states_mass_mₑ": 14, "effective_density_of_valence_states_at_300_K_per_cm3": 1.3e+21, "valence_top_at": "Γ", "distance_to_the_next_valence_band_eV": 0.0}, "structure": {"cell": {"a": 13.368}, "sites": [["La", "24c", 0.125, 0, 0.25], ["In", "16a", 0, 0, 0], ["In", "24d", 0.375, 0, 0.25], ["O", "96h", 0.0242, 0.0587, 0.6503]], "relaxed_in": "r²SCAN", "starting_structure": "a calculated one from the Alexandria database"}, "ground_state": {"method": "r²SCAN", "program": "dft", "energy_above_hull_meV_per_atom": 46, "magnetic_order": "none"}, "notes_on_the_results": {"notes": ["Three bands meet at the valence top, to within 5 meV."]}, "run_times": {"this_property": ["r²SCAN single point with band energies, 9 runs (80 atoms, 2×2×2 k-mesh): from 21 s (bands at 8 k-points) to 4.3 min (bands at 160 k-points) on 16 vCPUs (AMD EPYC), summing to 19 min.", "BoltzTraP2, band interpolation and Boltzmann transport (80 atoms, 27 bands, 88 irreducible k-points): 7 s on 4 vCPUs (AMD EPYC).", "Together these used 5.0 vCPU-hours."]}}